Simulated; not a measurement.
{"property": "core-level binding energies and their shifts (XPS)", "surface": "bare C54-TiSi₂(001)", "species": "HCl (hydrogen chloride), adsorbed whole. Its Cl is bonded to 1 Ti of the surface.", "series": ["Core levels after adsorption of the hydrides of Si, P, S and Cl on bare C54-TiSi₂(001), changing the element", "Core levels after adsorption of the hydrogen halides on bare C54-TiSi₂(001), changing the halogen", "Core levels after adsorption of chlorinating gases on bare C54-TiSi₂(001), changing the gas", "Core levels after adsorption of HCl on bare silicides and aluminides, changing the compound"], "slab": "The slab was cut from the bulk crystal, with 4 atomic layers. The lowest 2 are held at the bulk's places. Here its cell has 32 Ti, 64 Si, Cl and H in all, on 1.57 nm², which makes 0.64 of the added species per nm². This four-layer slab takes a slight (2×1) distortion, which is calculated and not a measured one. The clean face is metastable, as a rearranged form of a slab of 96 atoms lies about 1.1 eV lower in r²SCAN+rVV10.", "definition": "A binding energy is the energy that takes one electron out of that atom's core shell, with the other electrons relaxed and the nuclei held, as in the main line of an X-ray photoelectron spectrum (XPS). It counts from the Fermi level. For a shift from a gas, the clean face's work function is added. A shift is this line less the other, so that a positive one is a higher binding energy. Its initial-state part is the change in the depth of the shell's Kohn–Sham level without a hole, and its final-state part is the rest, which is negative where the hole is better screened. Satellites, multiplets and vibrations are left out.", "method": "Plane-wave PAW DFT in VASP 6.6.1, in r²SCAN, RPBE and PBEsol, all on that one structure, with a cutoff of 450 eV, real-space projectors, Gaussian smearing of 0.15 eV, a Γ-centred 3×3 mesh, and the Coulomb kernel cut off across the vacuum. The PAW files are Ti_sv, Si_GW, Cl_GW and H. Each energy is the difference of two self-consistent total energies, with and without the hole (ΔSCF). The hole is spherical and has no spin, and the rest of the core is frozen. The runs have no spin. The electron goes to the Fermi level. Our own classical correction, for a charge and its mirror image with the calculated dipole, takes out the repulsion of the hole's periodic images. Charges are Bader's, from critic2, and count the hole's own. They're only a rough guide to a shift, since a hole makes its atom's basin swell, and the border between two atoms of one element moves easily. So a species' gain of Bader electrons overstates what the hole draws from the slab, most of all where its atom is bonded to the surface. A bond here is a distance within about 0.4 Å of the sum of two covalent radii.", "scale": "The calculation gives only differences, so each functional is made to match one measured line of each element, which no shift depends on: Cl 2p3/2 at 207.39 eV in HCl gas (as given by Beach, 1985); Ti 2p3/2 at 453.8 eV from the Fermi level in titanium (as given by the X-Ray Data Booklet); Si 2p3/2 at 107.1 eV in SiH4 gas (our estimate from the 107.3 eV that Ozaki et al., 2016 give for Si 2p, which we take for the doublet's centre).", "known_errors": "Our lab check was on faces of metals, clean and with atoms or small molecules. r²SCAN missed 19 measured shifts of the substrate's own top atoms by 0.07 eV on average, or 20% of their mean size (RPBE by 0.06 eV and PBEsol by 0.06 eV), and by 0.1 at most, and had the right sign in 15 of the 15 of 0.2 eV or more. It missed 34 binding energies by 0.20 eV on average, or 0.05% (RPBE by 0.26 eV and PBEsol by 0.27 eV), and by 0.7 at most. In a change of those from one species or surface to another it missed by 0.29 eV, or 23% of the changes' mean size. That met our own marks. It had no case like this one, with such a species on this sort of substrate, so these values' errors may be larger. The scale of Ti is set in a metallic crystal, and carries over to other materials less well. On such scales r²SCAN's binding energies of gases were off from measurements by -0.1 to +0.1 eV for Sn, -1.2 to -0.3 eV for Ti, -1.1 to -0.3 eV for Cr, +0.3 to +0.4 eV for Fe and +0.2 to +0.9 eV for Co (at most 0.3%), and no other element was tested. A distance between such a line and another element's has that error too, and shifts between like compounds should be surer. On the molecules by which we chose the PAW files, r²SCAN's shifts differed on average from those of all-electron PySCF, whose whole core relaxes, by 0.09 eV for Cl (3%; 7 molecules; 0.03 eV in the final-state part alone), 0.09 eV for Ti (3%; 3 molecules; 0.10 eV in the final-state part alone) and 0.18 eV for Si (7%; 6 molecules; 0.11 eV in the final-state part alone). In tests on Al, Cu or Ru, a line moved by 0.02 eV on average and 0.07 at most with the holes twice as far apart, at the same coverage (6 holes, in PBEsol); by 0.01 eV on average and 0.02 at most with a finer k-mesh (6 holes, in PBEsol); by 0.04 eV on average and 0.14 at most with a cutoff of 600 eV and exact projectors (6 holes, in r²SCAN). At the top of a tall species the holes' distance moved one by 0.11 eV. No thicker slab of a metal was tested. No shift of a surface species from a free molecule was checked against measurements, and such a one also has the error of the face's vacuum level. The lines are for this coverage, and include the field of the species in the other cells. In three PBEsol tests outside metals, a quarter of the coverage moved a line by 0.14 to 0.37 eV, or 14 to 27% of the species' change to the vacuum level. A line also depends on its structure: bonds 0.02 Å shorter moved one molecule's Hf 4f by 0.22 eV.", "substrate": {"about": "Its own lines are of a hole in a supercell of 108 atoms of the bulk crystal, at the slab's calculated lattice. The scales' crystals have lattices of their own, so even a pure metal's line can differ a little from the one that sets its scale.", "binding_energy_eV": {"Ti 2p3/2": {"r²SCAN": 453.35, "RPBE": 453.39, "PBEsol": 453.36}, "Si 2p3/2": {"r²SCAN": 98.97, "RPBE": 99.08, "PBEsol": 99.16}}, "clean_face's_work_function_eV": {"r²SCAN": 3.76, "RPBE": 3.66, "PBEsol": 3.84}, "work_function_with_the_species_in_r²SCAN_eV": 3.54}, "lines": [{"line": "Cl 2p3/2", "atom": "Cl1", "which_is": "Cl in HCl, bonded to H, and to Ti of the surface", "atoms_like_it_with_itself": 1, "bond_lengths_ang": {"H": [1.29], "surface Ti": [2.65]}, "height_over_the_clean_face's_outermost_heavy_atom_ang": 2.6, "binding_energy_eV": {"r²SCAN": 201.16, "RPBE": 201.04, "PBEsol": 201.05}, "shifts": [{"from": "free HCl's Cl bonded to H", "eV": {"r²SCAN": -2.47, "RPBE": -2.69, "PBEsol": -2.5}, "initial-state_part_in_r²SCAN_eV": 1.3, "final-state_part_in_r²SCAN_eV": -3.77}], "in_r²SCAN": {"bader_charge_without_and_with_the_hole_e": [-0.37, 0.04], "species'_gain_of_bader_electrons_with_the_hole": 0.77, "correction_for_the_hole's_images_already_included_eV": 0.0}}, {"line": "Ti 2p3/2", "atom": "Ti2", "which_is": "surface Ti bonded to 8 Si, and to Cl of the species", "atoms_like_it_with_itself": 1, "bond_lengths_ang": {"Si": "2.55 to 2.89", "species Cl": [2.65]}, "height_over_the_clean_face's_outermost_heavy_atom_ang": 0.0, "binding_energy_eV": {"r²SCAN": 453.88, "RPBE": 453.88, "PBEsol": 453.85}, "shifts": [{"from": "the substrate's own line", "eV": {"r²SCAN": 0.53, "RPBE": 0.49, "PBEsol": 0.49}, "initial-state_part_in_r²SCAN_eV": 0.89, "final-state_part_in_r²SCAN_eV": -0.36}], "in_r²SCAN": {"bader_charge_without_and_with_the_hole_e": [1.26, 0.86], "correction_for_the_hole's_images_already_included_eV": 0.0}}], "agreement_of_the_functionals": {"shifts_whose_sign_they_agree_on": 2, "shifts_whose_sign_they_disagree_on": 0, "their_mean_span": "0.13 eV, or 9% of the shifts' mean size"}, "clean_face's_top_atoms'_binding_energies_in_r²SCAN_eV": ["Ti bonded to 8 Si, 0.1 Å deep: 453.74", "Ti bonded to 10 Si, 2.2 Å deep: 453.35", "Ti bonded to 10 Si, 2.1 Å deep: 453.68"], "structure": {"about": "In Å, with z along the outward normal. The atoms with lines are numbered, and the rest of the species and the slab's nearest atoms follow.", "cell_ang": [[12.547, 0.0, 0.0], [-1.763, 12.492, 0.0], [0.0, 0.0, 20.0]], "atoms": ["Cl1 0.00 0.00 0.00", "Ti2 -0.02 0.01 -2.65", "H 1.08 0.68 0.18", "Si 0.40 -1.29 -4.80", "Si -0.54 1.32 -4.84", "Si -0.87 2.47 -2.73", "Si -1.92 -1.92 -2.65", "Si 2.69 -0.67 -2.73", "Si -2.79 0.46 -2.66", "Si 0.84 -2.68 -2.64", "Si 1.65 2.37 -2.71", "Ti 2.16 0.84 -4.77", "Ti -2.33 -0.72 -4.86"]}, "run_times": ["the ground state of a slab in VASP, in PBEsol and then RPBE and then r²SCAN (98 atoms): 2,076 s on 16 vCPUs (AMD EPYC).", "a core hole of a slab in VASP, in PBEsol and then RPBE and then r²SCAN, 2 runs (98 atoms): 3,016 to 4,576 s each on 16 vCPUs (AMD EPYC, Intel Xeon)."]}